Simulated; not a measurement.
{"material": "Ti(0001) on Re-ended ReB₂(0001) (rhenium diboride structure)", "family": "metal films on ceramics with which they would react", "design": {"metal": "Ti(0001)", "substrate": "ReB2(0001):Re"}, "interface": "Ti(0001) on Re-ended ReB₂(0001) (rhenium diboride structure)", "metal_structure": "hcp", "model": "A clean film on a clean face, at 0 K. It is strained to a common cell with at least six of its atoms to a layer, and never to a smaller one or a multiple of that, even where the two lattices match, so it usually meets the face at many different sites. The work of adhesion is the work to part them, or twice the metal's surface energy if that is less. The contact angle follows from it by the Young–Dupré equation.", "method": "r²SCAN+rVV10 with PAW at 450 eV, in the DFT code. The learned potential PET-MAD searched for the face's reconstruction and the film's placing, and DFT relaxed the lowest that it found, with the ceramic's lower half held and the film's outer layers rigid. There is no dipole correction. Each material's crystal and surface energy, and an insulator's band edges, were calculated once beforehand, and aren't among this design's timed runs.", "check_against_measurements": {"summary": "This method failed its check. On 45 pairs that would react, changes in the work of adhesion were 1.3 J/m² from those of liquid drops, mostly read at second hand, where 0.45 was allowed and predicting none gives 0.94. Under half of the large changes had the right sign. The drops' works were divided by 0.78, for temperature. A real drop lies on the products of its reaction, while this film lies on the unreacted crystal. The angle was not scored, and the height and any barrier are unchecked.", "properties": {}}, "warnings": ["This face's ending names its highest atoms, or an ionic crystal's highest cation, which needn't make up its whole outer plane."], "work_of_adhesion_J_per_m2": 4.81, "work_to_part_J_per_m2": 5.46, "work_to_part_before_sides_relax_J_per_m2": 5.92, "work_to_part_by_PET_MAD_J_per_m2": 5.56, "given_back_as_sides_relax_J_per_m2": {"film": 0.2, "ceramic": 0.26}, "contact_angle_degrees": 0, "metal_surface_energy_J_per_m2": 2.4, "ceramic_surface_energy_mean_of_both_faces_J_per_m2": 4.27, "first_layer_above_highest_ceramic_atom_angstrom": 2.25, "first_layer_to_nearest_ceramic_atom": {"Ti–Re": {"least_angstrom": 2.49, "mean_angstrom": 2.59, "film_atoms": 7, "film_atoms_near_the_least": 7, "near_means_within_angstrom": 0.35}, "Ti–B": {"least_angstrom": 3.8, "mean_angstrom": 3.9, "film_atoms": 7, "film_atoms_near_the_least": 7, "near_means_within_angstrom": 0.35}}, "in_the_top_angstrom_of_a_cell_of_the_bare_face": "1 Re", "area_angstrom2": 50.9, "film_principal_strains": [-0.0105, -0.0105], "angle_as_laid_between_film_shortest_in_plane_bond_and_face_shortest_repeat_degrees": 21.8, "k_mesh": [4, 4, 1], "crystals": ["ReB₂ is indexed in P63/mmc, with a = 2.897 Å, c = 7.457 Å, as DFT relaxed it. It started from the Crystallography Open Database's entry 2310090, which PET-MAD relaxed first."], "structure_relaxed_by_PET_MAD": {"cell_angstrom": [[-1.449, 7.527, 0.0], [-7.243, 2.509, 0.0], [0.0, 0.0, 33.217]], "elements": ["Re", "Re", "Re", "Re", "Re", "Re", "Re", "B", "B", "B", "B", "B", "B", "B", "B", "B", "B", "B", "B", "B", "B", "Re", "Re", "Re", "Re", "Re", "Re", "Re", "B", "B", "B", "B", "B", "B", "B", "B", "B", "B", "B", "B", "B", "B", "Re", "Re", "Re", "Re", "Re", "Re", "Re", "B", "B", "B", "B", "B", "B", "B", "B", "B", "B", "B", "B", "B", "B", "Re", "Re", "Re", "Re", "Re", "Re", "Re", "B", "B", "B", "B", "B", "B", "B", "B", "B", "B", "B", "B", "B", "B", "Ti", "Ti", "Ti", "Ti", "Ti", "Ti", "Ti", "Ti", "Ti", "Ti", "Ti", "Ti", "Ti", "Ti", "Ti", "Ti", "Ti", "Ti", "Ti", "Ti", "Ti", "Ti", "Ti", "Ti", "Ti", "Ti", "Ti", "Ti"], "positions_angstrom": [[-1.459, 4.206, 18.358], [-5.916, 6.66, 18.333], [-7.246, 4.177, 18.316], [-4.318, 4.166, 18.359], [-7.208, 9.313, 18.334], [-2.819, 1.576, 18.333], [-2.921, 6.662, 18.358], [-2.893, 3.315, 16.884], [-7.285, 5.836, 16.842], [-1.421, 0.802, 16.842], [-5.789, 3.38, 16.842], [-1.435, 5.865, 16.884], [-5.798, 8.358, 16.89], [-4.373, 5.853, 16.884], [-1.459, 4.182, 16.143], [-5.805, 6.689, 16.144], [-7.245, 4.177, 16.12], [-4.339, 4.182, 16.143], [-7.238, 9.2, 16.144], [-2.897, 1.659, 16.144], [-2.898, 6.675, 16.143], [-2.898, 3.34, 14.632], [-7.248, 5.854, 14.622], [-1.449, 0.827, 14.622], [-5.79, 3.344, 14.621], [-1.447, 5.852, 14.631], [-5.795, 8.36, 14.629], [-4.348, 5.852, 14.631], [-1.452, 4.179, 13.112], [-5.796, 6.689, 13.111], [-7.245, 4.179, 13.107], [-4.346, 4.18, 13.111], [-7.244, 9.196, 13.111], [-2.9, 1.669, 13.111], [-2.899, 6.686, 13.111], [-2.899, 3.344, 12.399], [-7.245, 5.854, 12.395], [-1.451, 0.834, 12.395], [-5.795, 3.344, 12.395], [-1.45, 5.853, 12.399], [-5.796, 8.362, 12.398], [-4.347, 5.853, 12.399], [-1.449, 4.182, 10.878], [-5.794, 6.691, 10.878], [-7.243, 4.182, 10.878], [-4.346, 4.182, 10.878], [-7.243, 9.2, 10.878], [-2.897, 1.673, 10.878], [-2.897, 6.691, 10.878], [-2.897, 3.345, 9.368], [-7.243, 5.854, 9.368], [-1.448, 0.836, 9.368], [-5.794, 3.345, 9.368], [-1.448, 5.854, 9.368], [-5.794, 8.363, 9.368], [-4.346, 5.854, 9.368], [-1.448, 4.182, 8.676], [-5.794, 6.69, 8.676], [-7.243, 4.182, 8.676], [-4.345, 4.182, 8.676], [-7.243, 9.2, 8.676], [-2.897, 1.672, 8.676], [-2.897, 6.69, 8.676], [-2.896, 3.345, 7.167], [-7.242, 5.854, 7.167], [-1.448, 0.836, 7.167], [-5.794, 3.345, 7.167], [-1.448, 5.854, 7.167], [-5.794, 8.363, 7.167], [-4.345, 5.854, 7.167], [-2.896, 5.017, 5.5], [-7.242, 7.526, 5.5], [-1.448, 2.508, 5.5], [-5.794, 5.017, 5.5], [-8.691, 10.036, 5.5], [-4.345, 2.508, 5.5], [-4.345, 7.526, 5.5], [-4.345, 4.181, 5.547], [-1.448, 4.181, 5.547], [-2.896, 1.672, 5.547], [-7.242, 4.181, 5.547], [-2.896, 6.69, 5.547], [-7.242, 9.199, 5.547], [-5.793, 6.69, 5.547], [-13.624, 16.928, 20.65], [-11.589, 15.041, 20.656], [-9.294, 13.151, 20.644], [-14.37, 13.995, 20.644], [-12.2, 12.332, 20.654], [-11.093, 17.968, 20.636], [-16.177, 18.369, 20.649], [-15.483, 17.028, 23.008], [-13.239, 15.252, 23.003], [-10.956, 13.495, 23.002], [-8.692, 11.684, 23.082], [-13.706, 12.385, 23.007], [-12.818, 18.186, 23.006], [-10.574, 16.348, 23.002], [-13.862, 16.823, 25.404], [-11.586, 15.031, 25.404], [-9.309, 13.239, 25.404], [-14.276, 13.956, 25.404], [-12.0, 12.163, 25.404], [-11.172, 17.898, 25.404], [-16.138, 18.615, 25.404], [-15.518, 17.062, 27.717], [-13.241, 15.27, 27.717], [-10.965, 13.478, 27.717], [-8.688, 11.685, 27.717], [-13.655, 12.402, 27.717], [-12.827, 18.137, 27.717], [-10.551, 16.345, 27.717]]}, "structure_relaxed_by_DFT": {"cell_angstrom": [[-1.449, 7.527, 0.0], [-7.243, 2.509, 0.0], [0.0, 0.0, 33.217]], "elements": ["Re", "Re", "Re", "Re", "Re", "Re", "Re", "B", "B", "B", "B", "B", "B", "B", "B", "B", "B", "B", "B", "B", "B", "Re", "Re", "Re", "Re", "Re", "Re", "Re", "B", "B", "B", "B", "B", "B", "B", "B", "B", "B", "B", "B", "B", "B", "Re", "Re", "Re", "Re", "Re", "Re", "Re", "B", "B", "B", "B", "B", "B", "B", "B", "B", "B", "B", "B", "B", "B", "Re", "Re", "Re", "Re", "Re", "Re", "Re", "B", "B", "B", "B", "B", "B", "B", "B", "B", "B", "B", "B", "B", "B", "Ti", "Ti", "Ti", "Ti", "Ti", "Ti", "Ti", "Ti", "Ti", "Ti", "Ti", "Ti", "Ti", "Ti", "Ti", "Ti", "Ti", "Ti", "Ti", "Ti", "Ti", "Ti", "Ti", "Ti", "Ti", "Ti", "Ti", "Ti"], "positions_angstrom": [[-1.472, 4.22, 18.323], [-5.927, 6.647, 18.317], [-7.242, 4.178, 18.277], [-4.298, 4.182, 18.324], [-7.214, 9.335, 18.319], [-2.789, 1.576, 18.319], [-2.918, 6.645, 18.323], [-2.88, 3.311, 16.849], [-7.291, 5.841, 16.817], [-1.414, 0.797, 16.816], [-5.778, 3.391, 16.816], [-1.428, 5.882, 16.848], [-5.792, 8.363, 16.871], [-4.381, 5.856, 16.848], [-1.46, 4.19, 16.11], [-5.798, 6.698, 16.121], [-7.242, 4.18, 16.087], [-4.33, 4.186, 16.111], [-7.232, 9.198, 16.121], [-2.902, 1.662, 16.121], [-2.899, 6.673, 16.11], [-2.894, 3.341, 14.608], [-7.252, 5.854, 14.608], [-1.444, 0.827, 14.608], [-5.789, 3.352, 14.608], [-1.447, 5.857, 14.607], [-5.794, 8.363, 14.603], [-4.349, 5.853, 14.608], [-1.45, 4.182, 13.099], [-5.794, 6.695, 13.102], [-7.242, 4.181, 13.1], [-4.342, 4.182, 13.099], [-7.238, 9.196, 13.102], [-2.901, 1.67, 13.102], [-2.897, 6.687, 13.099], [-2.897, 3.343, 12.378], [-7.243, 5.854, 12.377], [-1.448, 0.835, 12.377], [-5.794, 3.345, 12.377], [-1.446, 5.854, 12.378], [-5.794, 8.363, 12.38], [-4.346, 5.855, 12.378], [-1.449, 4.182, 10.878], [-5.794, 6.691, 10.878], [-7.243, 4.182, 10.878], [-4.346, 4.182, 10.878], [-7.243, 9.2, 10.878], [-2.897, 1.673, 10.878], [-2.897, 6.691, 10.878], [-2.897, 3.345, 9.368], [-7.243, 5.854, 9.368], [-1.448, 0.836, 9.368], [-5.794, 3.345, 9.368], [-1.448, 5.854, 9.368], [-5.794, 8.363, 9.368], [-4.346, 5.854, 9.368], [-1.448, 4.182, 8.676], [-5.794, 6.69, 8.676], [-7.243, 4.182, 8.676], [-4.345, 4.182, 8.676], [-7.243, 9.2, 8.676], [-2.897, 1.672, 8.676], [-2.897, 6.69, 8.676], [-2.896, 3.345, 7.167], [-7.242, 5.854, 7.167], [-1.448, 0.836, 7.167], [-5.794, 3.345, 7.167], [-1.448, 5.854, 7.167], [-5.794, 8.363, 7.167], [-4.345, 5.854, 7.167], [-2.896, 5.017, 5.5], [-7.242, 7.526, 5.5], [-1.448, 2.508, 5.5], [-5.794, 5.017, 5.5], [-8.691, 10.036, 5.5], [-4.345, 2.508, 5.5], [-4.345, 7.526, 5.5], [-4.345, 4.181, 5.547], [-1.448, 4.181, 5.547], [-2.896, 1.672, 5.547], [-7.242, 4.181, 5.547], [-2.896, 6.69, 5.547], [-7.242, 9.199, 5.547], [-5.793, 6.69, 5.547], [-13.619, 16.932, 20.583], [-11.587, 15.041, 20.596], [-9.383, 13.118, 20.556], [-14.36, 14.088, 20.558], [-12.217, 12.33, 20.586], [-11.029, 17.921, 20.558], [-16.173, 18.365, 20.582], [-15.501, 17.033, 22.869], [-13.232, 15.283, 22.89], [-10.978, 13.492, 22.889], [-8.69, 11.694, 22.94], [-13.7, 12.414, 22.874], [-12.806, 18.178, 22.872], [-10.554, 16.34, 22.888], [-13.865, 16.828, 25.272], [-11.588, 15.036, 25.272], [-9.312, 13.244, 25.272], [-14.279, 13.961, 25.272], [-12.002, 12.169, 25.272], [-11.174, 17.904, 25.272], [-16.141, 18.62, 25.272], [-15.52, 17.067, 27.585], [-13.244, 15.275, 27.585], [-10.968, 13.483, 27.585], [-8.691, 11.691, 27.585], [-13.658, 12.408, 27.585], [-12.83, 18.143, 27.585], [-10.554, 16.35, 27.585]]}, "work_of_adhesion_is_capped": "The calculated work to part is larger than the metal's own work of cohesion, so the work of adhesion is the latter. The work to part is the interface's, and a margin of under about 0.1 J/m² doesn't settle which would break first.", "notes_on_the_results": {"warnings": ["By PET-MAD's energies of known phases, these two would react, by 0.64 eV an atom. This is their contact before any new phase has grown."]}, "run_times": ["search of a film's placings with PET-MAD (112 atoms): 75 s on 16 vCPUs (AMD EPYC).", "r²SCAN+rVV10 relaxation of a slab, 5 runs (28 to 112 atoms): 34 to 274 s each on 16 vCPUs (Intel Xeon)."]}